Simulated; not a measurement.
{"formula": "ZrIrIn", "space_group": "Pnma", "property": "optical response and colour of a metal", "method": {"name": "r²SCAN", "program": "dft", "known_error": "In our tests on 21 metals, its reflectance near 633 nm missed the measured one by 4 percentage points in the median, but by 19 to 28 in copper, TiN and AuAl₂, and in an earlier test by 38 in VN."}, "notes": ["The spectrum is that of independent particles, without local fields or spin–orbit coupling. The free electrons' damping isn't calculated, but taken as 0.1 eV. The transitions between bands are smeared by 0.1 eV, and their lifetimes, which would smooth peaks and dips, are left out.", "A reflectance is a flat surface's at normal incidence, and the colour is that of its mirror reflection in daylight. They and ε are means over polarisations. The film is free-standing and has that mean ε, and the sunlight is AM1.5G. The sphere is far smaller than the wavelength, and a value for a range is a mean over photon energy.", "The lowest plasmon is taken as the first energy at which ε₁ rises through zero with an ε₂ under 2, or under 5 if that zero is sharp. The strongest peak of energy loss can lie far higher. Over 8 eV ε₁ often grazes zero, so the plasmon can be many eV wide, and another zero could have counted. Its energy hasn't been tested against measurement."], "caution": "The crystal's structure or ground state is in some doubt; see the notes after the results.", "values": {"unscreened_plasma_energy_of_free_electrons_eV": 2.9, "least_unscreened_plasma_energy_over_polarisations_eV": 2.68, "polarisation_of_plasmon_and_onset": "along a", "lowest_plasmon_eV": 14.15, "interband_onset_eV": null, "reflectance_percent": {"450 nm": 51, "550 nm": 48, "633 nm": 52, "650 nm": 53}, "permittivity_at_633_nm": {"ε1": 2.1, "ε2": 20}, "interband_ε2": {"0.5 eV": 56, "0.75 eV": 46, "1 eV": 41, "1.25 eV": 29, "1.5 eV": 23, "2 eV": 19, "3 eV": 17, "5 eV": 12}, "colour_CIELAB": {"L*": 76, "a*": 3, "b*": -2, "C*": 3}, "sunlight_absorbed_by_an_opaque_piece_percent": 45, "daylight_through_a_10_nm_film_percent": 25, "width_of_hyperbolic_range_eV": 0.0, "absorption_of_a_small_sphere_in_water_um2_per_um3": {"400 to 700 nm": 13, "700 to 1350 nm": 4.8}, "mean_interband_ε2_from_800_to_2500_nm": 38}, "structure": {"cell": {"a": 6.655, "b": 4.407, "c": 8.062}, "sites": [["Zr", "4c", 0.0179, 0.25, 0.1672], ["Ir", "4c", 0.2233, 0.25, 0.8906], ["In", "4c", 0.1399, 0.25, 0.5642]], "relaxed_in": "r²SCAN", "starting_structure": "a calculated one from the Alexandria database"}, "ground_state": {"method": "r²SCAN", "program": "dft", "energy_above_hull_meV_per_atom": 24, "magnetic_order": "none"}, "notes_on_the_results": {"notes": ["The free electrons' plasma energy is 2.90 eV (3.1 along a, 2.9 along b and 2.7 along c). The plasmon is given for light polarised along a, where the crystal conducts best. That polarisation's ε₁ first rises through zero at 0.48 eV, but with an ε₂ of 83 that is too damped to count as a plasmon. The lowest zero that is sharp, or has little loss, is the plasmon at 14.15 eV.", "For light polarised along a, the ε₂ of the transitions between bands is already over 1 at 0.3 eV, the lowest energy that is looked at, so no onset is given. A clear window, in which it stays under 1 just above the plasmon, is looked for only where the plasmon lies under 5 eV.", "At 633 nm, by axis, ε is −3.8 + 22i along a, 3.0 + 17i along b and 7.1 + 21i along c. Depending on the polarisation, it reflects 59% along a, 48% along b and 50% along c, a contrast of 11 points.", "The absorption of a small sphere of it in water has no strong, clear peak between 0.5 and 5 eV, but rises to 43 μm² per μm³ by 5 eV. The sphere's plasmon needs ε₁ near −3.5 and a small ε₂.", "From 2.44 eV to 3.35 eV, ε₁ is negative for one polarisation and positive for another, and that is the widest of several such stretches. But to count as hyperbolic it has to be larger in size than ε₂ in both, and no such range is 0.05 eV wide. Within that stretch it comes nearest at 2.64 eV, where ε is −2.3 + 17i along a, 4.8 + 18i along b and 7.6 + 22i along c.", "The remaining notes are on the crystal's structure and ground state.", "Another structure of this formula, one from OQMD in space group P-62m, lies 20 meV per atom below the crystal."]}, "run_times": {"this_property": ["r²SCAN single point with independent-particle optics (12 atoms, 240 k-points, 60-point k-mesh for the optics, 195 bands, k·p interpolation between the k-points): 2.1 min on 4 vCPUs (Intel Xeon)."]}}